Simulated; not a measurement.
{"formula": "Sr3TiRuO7", "space_group": "I4mm", "property": "surface energy and work function", "of": {"face": "(1 0 1)", "terminations": ["half a plane of O, with RuO at 0.38 Å, O at 0.76 Å and Sr at 1.22 Å beneath it as cut", "half a plane of O, with TiO at 0.37 Å, O at 0.74 Å and Sr at 1.20 Å beneath it as cut"]}, "method": {"name": "r²SCAN on a slab", "program": "dft", "known_error": "In our r²SCAN tests on four faces of Fe and Ni, work functions were 0.25 to 1.0 eV too low, and Fe's mean surface energy matched measurement; other magnets' are untested."}, "notes": ["The slab was started in the crystal's magnetic order, and no other was tried at the face.", "The surface stress is rough: in our test on one face of a metal, it went from 0.8 to 1.9 N/m with the mesh and the thickness.", "The moments are sizes, for each element's outermost atoms, however deep those lie. Each is within a sphere whose radius is about 0.4 of its atom's shortest bond, so a change in that bond at the face changes the value by that alone.", "The cut leaves half of one plane on each side, and a face that ends in a whole plane can have very different values.", "The slab's two sides differ, so its energy and stress are their means, and any pair of numbers is in the order of the terminations.", "The slab is bare and stoichiometric. A learned potential (PET-OMat) chose its cut and starting positions, from which r²SCAN relaxed it, with its middle held. A reconstruction may have been missed, and no other thickness was tried.", "The remaining notes are on the crystal's structure and ground state.", "Without a U, r²SCAN can turn an insulating oxide or halide with moments into a metal.", "r²SCAN can give a metal moments that are too large, or that the real one lacks, and can choose the wrong order."], "caution": "The crystal's structure or ground state is in some doubt; see the notes after the results.", "structure": {"cell": {"a": 3.906, "c": 20.438}, "sites": [["Sr", "2a", 0, 0, 0], ["Sr", "2a", 0, 0, 0.1831], ["Sr", "2a", 0, 0, 0.3695], ["Ti", "2a", 0, 0, 0.5864], ["Ru", "2a", 0, 0, 0.7816], ["O", "2a", 0, 0, 0.491], ["O", "2a", 0, 0, 0.6829], ["O", "2a", 0, 0, 0.8806], ["O", "4b", 0, 0.5, 0.0878], ["O", "4b", 0, 0.5, 0.2806]], "relaxed_in": "r²SCAN", "starting_structure": "a calculated one from the Materials Project", "slab": {"atoms": 72, "thickness_A": 11.5, "surface_cell": {"a": 7.81, "b": 10.59, "gamma": 100.6}}}, "values": {"mean_surface_energy_J_per_m2": 1.25, "work_function_eV": [4.03, 3.6], "mean_tensile_surface_stress_averaged_over_directions_N_per_m": 0.9, "outer_atoms_move_out_from_slab_middle_A": [{"O": -0.08}, {"O": -0.11}], "moment_within_spheres_of_topmost_atoms_μB": [{"Ru": {"least": 0.91, "greatest": 1.72}}, {"Ru": 1.15}], "their_moment_within_spheres_in_the_crystal_μB": [{"Ru": 1.1}, {"Ru": 1.1}]}, "ground_state": {"method": "r²SCAN", "program": "dft", "energy_above_hull_meV_per_atom": 6, "magnetic_order": "ferromagnetic", "kind_of_order_is_decided_in_this_method": false}, "notes_on_the_results": {"notes": ["The cut breaks 24.6 Sr–O (2.65 to 2.79 Å), 3.7 Ru–O (1.95 to 2.02 Å) and 3.7 Ti–O (1.95 to 1.97 Å) bonds per nm², for the two new faces together.", "Another cut of this face gives 1.28 J/m², as the mean of its two sides.", "Another cut of this face gives 1.17 J/m², as the mean of its two sides.", "The remaining notes are on the crystal's structure and ground state.", "The magnetic order is undecided, since the lowest states are too close to rank with confidence.", "The Ru ions lie on a symmetry axis and, by a rough count from the net moment, may have their d level partly filled, and no run started from a Jahn–Teller distortion that alternates from ion to ion. So r²SCAN could have missed a gap that needs such a distortion, or an order of the orbitals or charges.", "The ground state leaves out spin–orbit coupling, which is strong on Ru, and can change or remove the moments, and with them the order and any gap."]}, "run_times": {"this_property": ["The learned potential PET-OMat, first guess at the structure, which DFT may not use (12 atoms): 7 s on 4 vCPUs (AMD EPYC).", "The learned potential PET-OMat, screening and relaxations of candidate slabs, 4 runs: from 1.9 min (at most 168 atoms, 1 face) to 4.9 min (at most 96 atoms, 13 faces) on 16 vCPUs (AMD EPYC), summing to 11 min.", "r²SCAN relaxation in a fixed cell, 6 runs (spin-polarised, cell with vacuum): from 30 s (12 atoms, 100 k-points, 5 steps) to 18 min (48 atoms, 40 k-points, 7 steps) on 16 vCPUs, summing to 44 min.", "r²SCAN single point, 10 runs (spin-polarised): from 28 s (12 atoms, 196 k-points, cell with vacuum) to 13 min (48 atoms, 70 k-points, cell with vacuum) on 16 vCPUs, summing to 59 min.", "Together these used 30 vCPU-hours.", "These runs were for 6 cuts of its faces together."]}}